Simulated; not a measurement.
{"formula": "YMgPt", "space_group": "P-62m", "property": "relaxed structure and formation energy", "method": {"name": "r²SCAN", "program": "our DFT code", "known_error": "On alloys and other crystals with few anions or none in our tests, it missed measured formation enthalpies by 0.05 eV per atom and volumes by 1.5% on average. Its competing phases and elements may have used any of our builds. Put on one zero, their energies agreed within 0.13 meV per atom in nine of ten, but about one magnetic run in fifty ended in another state."}, "notes": ["A learned potential took the relaxation's first steps, and DFT finished it. No distortion of lower symmetry was looked for, except any that an order of spins or orbitals brings, so the crystal may be unstable against one.", "The values with spin–orbit coupling rest on a further run, with no atom moved. All the others leave it out. In our tests on six compounds, our DFT code and VASP differed by 0.01 eV per atom on average in the coupling's effect on the formation energy.", "The hull is built from a list of measured and predicted phases of these elements, in the same method. Most of those were relaxed by a learned potential and then loosely by DFT, which in a few left the potential's cell as it was.", "In our tests the cohesive energies of 22 transition metals missed by 0.4 eV per atom on average, and a compound carries its elements' errors in proportion.", "The states at the Fermi level are averaged over about 0.1 eV.", "A label such as Pt1 counts that element's sites, in the structure's order.", "The formation energy is relative to hcp Y (ferromagnetic in r²SCAN, unlike the real metal; the moments lower that metal by about 40 meV per Y atom), hcp Mg and fcc Pt."], "values": {"formation_energy_eV_per_atom": -1.009, "energy_above_hull_meV_per_atom": 7, "cohesive_energy_eV_per_atom": 4.85, "band_gap_eV": 0.0, "states_at_fermi_level_per_eV_per_atom": 0.78, "unenhanced_sommerfeld_coefficient_mJ_per_K2_per_mol_of_atoms": 1.85, "density_g_per_cm3": 8.04, "volume_Å3_per_atom": 21.24, "magnetic_order": "none", "formation_energy_with_spin_orbit_eV_per_atom": -0.995, "band_gap_with_spin_orbit_eV": 0.0, "states_at_fermi_level_with_spin_orbit_per_eV_per_atom": 0.76, "dimensions_of_bonding": 3, "is_polar": false, "nearest_neighbours_Å": {"Mg–Pt": 2.72, "Y–Pt": 3.01}, "neighbours": {"Y": "5 Pt (1 at 3.01 and 4 at 3.02 Å) and 6 Mg (2 at 3.26 and 4 at 3.33 Å)", "Mg": "4 Pt (2 at 2.72 and 2 at 2.83 Å), 2 Mg at 3.11 Å and 6 Y (2 at 3.26 and 4 at 3.33 Å)", "Pt1": "6 Mg at 2.72 Å and 3 Y at 3.01 Å", "Pt2": "3 Mg at 2.83 Å and 6 Y at 3.02 Å"}, "shortest_distances_of_other_pairs_Å": {"Y–Y": 3.85}, "lowest_mixture_of_other_formulas": [{"formula": "YMg2Pt", "space_group": "Cmcm", "share_of_atoms": 0.667, "formation_energy_eV_per_atom": -0.755, "structure_is_from": "Alexandria"}, {"formula": "YPt", "space_group": "Pnma", "share_of_atoms": 0.333, "formation_energy_eV_per_atom": -1.351, "structure_is_from": "the Materials Project"}], "energy_above_that_mixture_meV_per_atom": -55}, "structure": {"cell": {"a": 7.351, "c": 4.084}, "sites": [["Y", "3f", 0.4099, 0, 0], ["Mg", "3g", 0.7555, 0, 0.5], ["Pt", "1a", 0, 0, 0], ["Pt", "2d", "1/3", "2/3", 0.5]], "relaxed_in": "r²SCAN", "before_relaxation": {"source": "a calculated one from the Open Quantum Materials Database", "space_group": "P-62m", "cell": {"a": 7.374, "c": 4.085}, "sites": [["Y", "3f", 0.4094, 0, 0], ["Mg", "3g", 0.7543, 0, 0.5], ["Pt", "1a", 0, 0, 0], ["Pt", "2d", "1/3", "2/3", 0.5]]}}, "notes_on_the_results": {"notes": ["The crystal lies 7 meV per atom above another structure of this formula, one from our own calculations in space group Pnma. That structure has a formation energy of −1.016 eV per atom and 21.2 Å³ per atom, and is listed with 12 atoms in its primitive cell. On its own mesh of k-points, that structure's gap is zero in r²SCAN.", "The relaxed crystal is itself among the listed phases, one built by analogy.", "No lower state came from starting with parallel or opposed spins."]}, "run_times": {"relaxation_and_ground_state": ["The learned potential PET-MAD, first guess at the structure, which DFT may not use (9 atoms): 11 s on 4 vCPUs (Intel Xeon).", "Our DFT code, r²SCAN single point, 11 runs: from 11 s (9 atoms, 225 k-points, light settings) to 38 s (18 atoms, 5×5×5 k-mesh, spin-polarised, light settings) on 4 vCPUs (AMD EPYC), summing to 3.4 min.", "Our DFT code, r²SCAN single point, 3 runs (18 atoms, spin-polarised, light settings): from 27 s (180 k-points) to 28 s (162 k-points) on 16 vCPUs (AMD EPYC), summing to 82 s.", "Our DFT code, r²SCAN relaxation (9 atoms, 225 k-points, 5 steps): 17 s on 4 vCPUs (AMD EPYC).", "Our DFT code, r²SCAN relaxation (9 atoms, 588 k-points, 4 steps): 13 s on 16 vCPUs (AMD EPYC).", "Our DFT code, r²SCAN single point with band energies (9 atoms, 270 k-points, bands at 120 k-points): 12 s on 16 vCPUs (AMD EPYC).", "Our DFT code, r²SCAN single point with density of states (9 atoms, 112 k-points, 896-point k-mesh for the density of states): 20 s on 4 vCPUs (AMD EPYC).", "Our DFT code, r²SCAN+SOC single point with density of states (9 atoms, 112 k-points, 896-point k-mesh for the density of states): 22 s on 16 vCPUs (AMD EPYC).", "Together these used 51 vCPU-minutes."]}}